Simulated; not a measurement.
{"formula": "Rb3Ca2NpO6", "space_group": "C2/m", "property": "band gap", "method": {"name": "HSE06, without phonons or spin–orbit coupling", "program": "dft", "known_error": "We have no test on such magnets, and in our tests on four magnetic dioxides of actinides HSE06 missed the measured gap by 0.3 eV on average."}, "notes": ["The least direct gap is taken within one spin.", "Spin–orbit coupling, which is left out, splits a partly filled f shell, and may change this gap markedly.", "Coordinates of k are in the reciprocal axes of the conventional cell.", "The remaining notes are on the crystal's structure and ground state.", "A partly filled 5f shell has several states in r²SCAN, and a calculation can end in one that is up to 0.1 eV per atom above the lowest, with another gap and another ranking of the magnetic orders.", "The ground state's moments on neptunium are the spins alone, without the orbital moments that spin–orbit coupling brings. The real moments on neptunium, and their order, may be quite different, or they may vanish.", "r²SCAN puts the filled 5f levels of neptunium too high and the empty ones too low, so the real gap may be much wider than r²SCAN's, as it was by 1.5 to 2 eV in our tests of three dioxides.", "r²SCAN can choose the wrong magnetic order, or give one to a crystal that really has none."], "caution": "The crystal's structure or ground state is in some doubt; see the notes after the results.", "values": {"band_gap_eV": 3.06, "gap_type": "indirect", "valence_top_at": "zone-boundary point k = (0, 1, 0)", "conduction_bottom_at": "Γ", "least_direct_gap_eV": 3.15, "least_direct_gap_at": "zone-boundary point k = (0, 1, 0)", "band_gap_with_spin_orbit_eV": null}, "structure": {"cell": {"a": 6.08, "b": 10.465, "c": 6.763, "beta": 107.09}, "sites": [["Rb", "2a", 0, 0, 0], ["Rb", "4g", 0, 0.3279, 0], ["Ca", "4h", 0, 0.166, 0.5], ["Np", "2d", 0, 0.5, 0.5], ["O", "4i", 0.2539, 0, 0.6796], ["O", "8j", 0.2124, 0.3488, 0.6775]], "relaxed_in": "r²SCAN", "starting_structure": "a calculated one from the Alexandria database"}, "ground_state": {"method": "r²SCAN", "program": "dft", "energy_above_hull_meV_per_atom": 0, "band_gap_eV": 1.12, "band_gap_with_spin_orbit_eV": 1.02, "magnetic_order": "ferromagnetic", "kind_of_order_is_decided_in_this_method": false}, "notes_on_the_results": {"notes": ["Both edges belong to the majority spin.", "HSE06 with spin–orbit coupling isn't set up here for magnets. The change that the coupling makes in r²SCAN would leave a gap of 2.96 eV, but what it does to this partly filled shell there needn't hold in HSE06.", "The remaining notes are on the crystal's structure and ground state.", "The magnetic order is undecided, since the lowest states are too close to rank with confidence."]}, "run_times": {"this_property": ["HSE06 single point with band energies, 2 runs (12 atoms, 36 k-points, bands at 4 k-points, spin-polarised): 2.6 to 3.0 min each on 16 vCPUs.", "PBEsol+U single point, 2 runs (12 atoms, 18 k-points, spin-polarised): 22 to 99 s each on 4 vCPUs (Intel Xeon).", "PBEsol+U search for the lowest filling of the orbitals (12 atoms, 18 k-points, spin-polarised, light settings): 2.0 min on 4 vCPUs (Intel Xeon).", "Together these used 1.7 vCPU-hours."]}}